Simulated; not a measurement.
{"formula": "BaSrSnO4", "space_group": "Cmcm", "property": "electric field gradients and quadrupole couplings", "method": {"name": "r²SCAN", "program": "dft", "known_error": "In our tests on 74 crystals, 83 quadrupole couplings of various elements lay typically 10% from the measured ones, and within 25% four times in five, though small ones can be far off."}, "notes": ["The gradients are for atoms at rest. Vzz is the tensor's principal value of largest size. A coupling is the size of eQVzz/h, for the isotope's tabulated quadrupole moment Q (Stone, IAEA, INDC(NDS)-0833, 2021). A site's number counts its element's sites in the structure's order.", "Spin–orbit coupling is left out, which can move the gradients at and beside Sn. In our tests it moved some heavy elements' by next to nothing, and Bi's in Bi₂Se₃ by over half.", "The remaining notes are on the crystal's structure and ground state.", "The gap in r²SCAN is typically 20 to 30% too narrow, by our tests."], "structure": {"cell": {"a": 5.811, "b": 12.981, "c": 5.814}, "sites": [["Ba", "4c", 0, 0.1009, 0.25], ["Sr", "4c", 0, 0.3935, 0.25], ["Sn", "4c", 0, 0.7478, 0.25], ["O", "4c", 0, 0.5872, 0.25], ["O", "4c", 0, 0.9057, 0.25], ["O", "8d", 0.25, 0.25, 0]], "relaxed_in": "r²SCAN", "starting_structure": "a calculated one from the Alexandria database"}, "values": {"sites": {"Ba": {"Vzz_1e21_V_per_m2": -7.44, "asymmetry": 0.05, "isotope": "137Ba", "quadrupole_coupling_size_MHz": 42.4, "highest_NQR_line_MHz": 21.2}, "Sr": {"Vzz_1e21_V_per_m2": -4.45, "asymmetry": 0.03, "isotope": "87Sr", "quadrupole_coupling_size_MHz": 32.8, "highest_NQR_line_MHz": 5.47}, "Sn": {"Vzz_1e21_V_per_m2": -7.79, "asymmetry": 0.01}, "O1": {"Vzz_1e21_V_per_m2": 5.58, "asymmetry": 0.42, "Vzz_axis": "along b (towards a neighbouring Sn)", "isotope": "17O", "quadrupole_coupling_size_MHz": 3.46, "highest_NQR_line_MHz": 1.0}, "O2": {"Vzz_1e21_V_per_m2": 4.38, "asymmetry": 0.53, "Vzz_axis": "along b (towards a neighbouring Sn)", "isotope": "17O", "quadrupole_coupling_size_MHz": 2.71, "highest_NQR_line_MHz": 0.774}, "O3": {"Vzz_1e21_V_per_m2": 8.63, "asymmetry": 0.21, "Vzz_axis": "towards a neighbouring Sn", "isotope": "17O", "quadrupole_coupling_size_MHz": 5.34, "highest_NQR_line_MHz": 1.59}}}, "ground_state": {"method": "r²SCAN", "program": "dft", "energy_above_hull_meV_per_atom": 18, "magnetic_order": "none"}, "notes_on_the_results": {"notes": ["By Löwdin's projections, O1's p orbital along the axis of Vzz holds 1.58 electrons, and the two across it 1.73 each on average; O2's p orbital along the axis of Vzz holds 1.58 electrons, and the two across it 1.72 each on average; O3's p orbital along the axis of Vzz holds 1.55 electrons, and the two across it 1.77 each on average. These counts move charge from anions to cations, so they compare only between sites with like neighbours, and to about 0.03 electron. In our tests such counts followed large changes of a gradient, but not always those of about 10%."]}, "run_times": {"this_property": ["r²SCAN single point with electric field gradients (14 atoms, 200 k-points): 13 s on 4 vCPUs (AMD EPYC).", "r²SCAN single point (14 atoms, 200 k-points): 17 s on 4 vCPUs (AMD EPYC).", "Together these used 2.0 vCPU-minutes."]}}